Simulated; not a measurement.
{"step": "CCHCHCC* → CHCHC* + C2*", "face": "ScSi(010)", "about": "Part of a network of reactions for the thermal atomic layer deposition of ScSi on itself. The slab was cut from the crystal at rev-vdW-DF2's lattice (a = 3.975, b = 9.870, c = 3.658 Å), and is 7.6 Å thick, with its lowest 50% of atoms held and Sc and Si outermost. In rev-vdW-DF2 it had the lowest surface energy of 26 endings of 9 low-index faces that aren't polar, each in its smallest cell, at chemical potentials midway between those of the film's equilibria with its two neighbouring solids. In rev-vdW-DF2's tests of this slab with Cl, CO and an adatom, a finer k-mesh than the energies' moved an energy of adsorption by up to 0.01 eV (0.6%), a wider cell (where the site was the same) by 0.007 eV (0.3%), and more held layers by 0.02 eV (1.1%), where the percentages are of those energies' mean size. Its low work function can bring the program's warning of density in the vacuum, but 7.5 Å more vacuum moved the energies of HN(CH₃)₂, CH₃ and Br by at most 0.001 eV (0.1% of their binding).", "method": "Plane-wave PAW DFT in our DFT code. rev-vdW-DF2 made the structures and vibrations, from starts that learned potentials proposed, and r²SCAN+rVV10, optB88-vdW and RPBE are single points on those structures. optB88-vdW is close kin to rev-vdW-DF2, so their agreement shows little, and RPBE has no dispersion, so it binds large fragments too weakly. A star marks what is adsorbed. Each fragment is alone in its cell on a clean face, where a film that grows is crowded and rough. Energies are electronic, with no zero-point energy unless they say so. The slab is Sc32Si32, with its lowest 32 atoms held, in a cell of 1.16 nm² by 25 Å, with a dipole correction. Its k-mesh is 2×2 shifted for structures and 3×3 for energies, which are extrapolated from a Gaussian smearing of 0.2 eV. Each energy had a search for lower electronic states. rev-vdW-DF2's also tested for a magnet, and the other methods have spin only where it found one. Wavenumbers are with the slab held still, so by the reduced mass the stretch of a bond to one of its atoms is too low, by up to about half where that atom is much the lighter. Reactants and products are each at their lowest found, and apart, from runs that aren't among those timed here. Atoms count as bonded within 1.22 times the sum of their covalent radii plus 0.1 Å, and hollows of different stacking aren't told apart.", "search": "The learned potential PET-MAD began 18 scans and 40 guesses with the bonds half made, and refined the lowest, which it also tried at 24 other places. Another learned potential climbed from 32 copies of the lowest tops. DFT tried 3 of the lowest paths, and a lower one may exist. Moves between sites and conformers are taken to be faster than the step. One calculator jumped between all these structures, which is the likely cause of any warning on its trajectory's energy.", "known_errors": ["Against 15 barriers of small molecules on Ru, Rh, Ir and NiAl, derived from measurements (three are those of functionals that match molecular beams, one of them RPBE), the mean absolute error was 0.41 eV (46% of the mean size) in rev-vdW-DF2, 0.50 (55%) in r²SCAN+rVV10, 0.35 (39%) in optB88-vdW and 0.16 (18%) in RPBE. On average rev-vdW-DF2 put the 7 from the gas 0.56 eV (77%) too low, the 5 splittings on the surface 0.29 eV (31%) too low and the 3 recombinations 0.28 eV (22%) too high. In rev-vdW-DF2, 29 differences between them of over 0.2 eV (0.87 on average) were 58% off, and 86% had the right sign. So rev-vdW-DF2 missed our pass mark (0.2 eV and 25%, with differences under 50% off and 85% right in sign). RPBE met it. Trends between faces are barely tested. No measured case had a halogen, a precursor or a large ligand, or was on Mo or a silicide.", "A random 162 steps were searched again on PET-MAD alone, about three times as hard and from another seed. In rev-vdW-DF2 its top was over 0.1 eV lower (about 14% of a typical barrier) in 24, and that much higher in 11. Only 10 of the lower ones were converged saddles that lead to the products, and those were at most 0.5 eV lower.", "As a test of the program alone, VASP made r²SCAN+rVV10 single points on the same structures for 1099 steps of smaller fragments without spin. Its barriers differed from our DFT code's by a mean 0.004 eV (0.6% of their mean size), and by at most 0.03."], "outcome": "The top is a saddle that was converged on DFT's forces, with a negative curvature along its mode. DFT relaxations from its two sides gave the structures before and after it. Those could stop at 0.05 eV/Å, so either may be a shelf and no true minimum.", "top_above_the_reactants_eV": {"rev-vdW-DF2": 0.96, "r²SCAN+rVV10": 0.96, "optB88-vdW": 0.95, "RPBE": 1.0, "range": "0.05 eV, 5% of their mean size (0.01 eV without RPBE)"}, "reaction_energy_eV": {"rev-vdW-DF2": -0.15, "r²SCAN+rVV10": -0.25, "optB88-vdW": -0.23, "RPBE": -0.22, "range": "0.10 eV, 47% of their mean size (0.10 eV without RPBE)", "signs": "agree"}, "rates": {"about": "By transition-state theory, at kT/h over the highest in free energy of the top and the two sides, with no tunnelling, diffusion or count of equivalent paths. Where two fragments meet, a constant is per site, and is to be multiplied by both coverages. The adsorbate's atoms vibrate harmonically on a rigid slab, with imaginary modes and those under 50 cm⁻¹ raised to that, which understates the entropy of what is loosely bound.", "°C": [200, 300, 400], "forward": {"rev-vdW-DF2_zero_point_change_to_the_top_eV": -0.05, "rev-vdW-DF2_prefactor_over_the_top_at_300_°C_per_s": "7.3e+12", "log10_rate_constant_per_s": {"rev-vdW-DF2": [3.1, 4.9, 6.1], "r²SCAN+rVV10": [3.1, 4.9, 6.1], "optB88-vdW": [3.2, 4.9, 6.1], "RPBE": [2.7, 4.5, 5.8], "range": [0.5, 0.4, 0.3], "range_without_RPBE": [0.1, 0.0, 0.0]}}, "backward": {"rev-vdW-DF2_zero_point_change_to_the_top_eV": 0.01, "rev-vdW-DF2_prefactor_over_the_top_at_300_°C_per_s": "2.5e+12", "log10_rate_constant_per_s": {"rev-vdW-DF2": [0.4, 2.5, 4.0], "r²SCAN+rVV10": [-0.5, 1.7, 3.3], "optB88-vdW": [-0.3, 1.9, 3.5], "RPBE": [-0.7, 1.6, 3.2], "range": [1.1, 0.9, 0.8], "range_without_RPBE": [0.9, 0.8, 0.7]}}}, "in_rev-vdW-DF2": {"apart": {"CCHCHCC*": "C to 2 Sc and 1 Si (×2); C to 2 Sc; C to 1 Sc", "CHCHC*": "C to 2 Sc and 1 Si; C to 2 Sc", "C2*": "C to 2 Sc and 1 Si (×2)"}, "along_the_path": {"before": {"eV_against_the_top_on_the_structures_mesh": -0.89, "parting_C2–C3_Å": 1.4, "bonded": "C to 2 Sc and 1 Si (×2); C to 2 Sc; C to 1 Sc (×2)"}, "top": {"eV_against_the_top_on_the_structures_mesh": 0.0, "parting_C2–C3_Å": 1.92, "bonded": "C to 2 Sc and 1 Si (×3); C to 2 Sc; C to 1 Sc"}, "after": {"eV_against_the_top_on_the_structures_mesh": -0.4, "parting_C2–C3_Å": 2.77, "bonded": "C to 2 Sc and 1 Si (×3); C to 2 Sc; C to 1 Sc"}}, "at_the_top": {"bonds_to_the_slab_Å": {"C1–Si(s)": [1.99], "C1–Sc(s)": [2.19, 2.6], "C2–Si(s)": [1.99], "C2–Sc(s)": [2.17, 2.68], "C3–Sc(s)": [2.32, 2.53], "C5–Sc(s)": [2.44], "C7–Si(s)": [1.94], "C7–Sc(s)": [2.17, 2.44]}, "own_bonds_Å": {"C1–C2": 1.35, "C2–C3": 1.92, "C3–H4": 1.1, "C3–C5": 1.44, "C5–H6": 1.1, "C5–C7": 1.41}, "bader_charge_e": -3.81, "bader_charges_e": {"C1": -1.07, "C2": -0.89, "C3": -0.44, "H4": 0.01, "C5": -0.15, "H6": 0.0, "C7": -1.27}, "work_function_eV": {"clean": 2.93, "with_it": 3.41}, "d_band_centre_of_the_bonded_atoms_when_clean_eV": 1.38, "largest_move_of_a_slab_atom_Å": 0.38, "wavenumbers_cm-1": "285i 161 198 294 340 345 384 413 424 450 531 650 825 880 1053 1157 1193 1314 1359 2923 2970", "structure_Å": "C1 0.00 0.00 1.06; C2 -0.27 1.33 1.09; C3 -1.87 1.93 1.96; H4 -1.57 1.44 2.90; C5 -2.20 3.31 2.12; H6 -2.04 3.76 3.12; C7 -2.73 4.16 1.12; Si(s) -0.20 0.69 -0.80; Sc(s) 2.34 0.63 0.11; Sc(s) 0.04 -1.95 0.08; Sc(s) -2.71 0.65 0.21; Sc(s) -0.59 3.32 0.28; Si(s) -3.14 3.33 -0.58; Sc(s) -3.30 5.98 0.09"}}, "run_times": ["a search for a fragment's poses with the learned potential PET-MAD (71 atoms): 601 s on 16 vCPUs (Intel Xeon).", "a search for a step's saddles with the learned potential PET-MAD (71 atoms): 962 s on 16 vCPUs (Intel Xeon).", "rev-vdW-DF2 search for a saddle and its ends in our DFT code, with the learned potential PET-MAD choosing the steps (71 atoms): 959 s on 16 vCPUs (Intel Xeon).", "rev-vdW-DF2 relaxation of a slab in our DFT code (64 atoms): 66 s on 16 vCPUs (Intel Xeon).", "rev-vdW-DF2 single point on a slab in our DFT code, with a search for lower electronic states, 3 runs (64 to 71 atoms): 26 to 797 s each on 16 vCPUs (AMD EPYC, Intel Xeon).", "r²SCAN+rVV10 single point on a slab in our DFT code, with a search for lower electronic states, 2 runs (64 to 71 atoms): 99 to 114 s each on 16 vCPUs (AMD EPYC, Intel Xeon).", "optB88-vdW single point on a slab in our DFT code, with a search for lower electronic states, 2 runs (64 to 71 atoms): 34 to 52 s each on 16 vCPUs (AMD EPYC).", "RPBE single point on a slab in our DFT code, with a search for lower electronic states, 2 runs (64 to 71 atoms): 48 to 79 s each on 16 vCPUs (Intel Xeon).", "searches for saddles and their ends with a learned potential, and not DFT (71 atoms): 19 s on one shared H100.", "rev-vdW-DF2 force constants of an adsorbate by finite differences in our DFT code, 2 runs (71 atoms): 233 to 367 s each on 16 vCPUs (AMD EPYC, Intel Xeon)."]}